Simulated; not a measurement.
{"material": "amorphous Zr₆₁Hf₃₉ oxynitride with 50% N", "nominal_atomic_percent": {"Hf": 15.0, "N": 30.77, "O": 30.77, "Zr": 23.46}, "how_its_cells_were_made": "The learned potential PET-MAD-S 1.6 cooled 6 melts of about 99 atoms (starting temperature 4400 to 4500 K) at 96 to 300 K/ps, with its pressure corrected to DFT's, to 45% of their starting temperature, and then to 300 K in a few ps. VASP, in r²SCAN+rVV10 without spin, then relaxed each glass's atoms and volume at 0 K. Springs kept the hot anions from pairing. So fast a quench leaves more disorder than a real glass has, and the composition may really crystallise or unmix.", "cell": "Number 2 of 6. One cell's values scatter about the glass's.", "atoms_in_the_cell": {"Hf": 14, "N": 30, "O": 29, "Zr": 23}, "structure": {"method": "A learned potential's quench, last relaxed in r²SCAN+rVV10 by our DFT code.", "cubic_cell_side_angstrom": 10.841, "positions_angstrom": {"Hf": [[6.04, 8.47, 8.59], [10.47, 0.73, 10.68], [9.4, 5.24, 0.54], [2.39, 1.39, 0.74], [0.08, 0.36, 6.84], [6.6, 5.98, 6.2], [8.16, 2.58, 5.51], [4.36, 5.76, 8.53], [2.95, 5.05, 3.48], [9.42, 5.4, 8.04], [10.16, 7.69, 2.5], [1.82, 5.66, 0.1], [10.0, 0.04, 3.63], [4.18, 7.76, 5.23]], "N": [[9.33, 5.75, 2.61], [0.82, 7.18, 1.24], [3.45, 5.32, 1.46], [7.24, 9.73, 7.14], [4.81, 7.41, 9.85], [8.08, 7.38, 5.08], [8.46, 0.37, 0.17], [6.44, 2.35, 10.44], [4.35, 3.73, 4.06], [3.7, 2.49, 10.59], [8.79, 9.33, 2.78], [3.84, 1.85, 7.84], [5.56, 4.45, 7.21], [6.21, 1.81, 5.2], [1.93, 7.74, 9.87], [8.55, 3.68, 7.21], [0.34, 1.27, 1.82], [3.68, 8.45, 1.94], [6.57, 1.44, 7.95], [5.5, 6.66, 4.08], [5.0, 7.22, 6.99], [3.44, 0.54, 2.46], [7.46, 4.56, 4.78], [1.14, 1.81, 9.97], [6.35, 8.43, 1.65], [7.82, 6.66, 7.71], [4.64, 9.95, 8.03], [2.65, 4.9, 9.2], [3.2, 10.49, 10.68], [10.82, 5.48, 6.31]], "O": [[6.22, 0.41, 2.29], [9.9, 3.46, 4.56], [9.78, 0.47, 8.54], [6.32, 5.46, 1.39], [2.68, 3.92, 6.45], [2.48, 8.95, 5.38], [5.44, 9.41, 4.75], [8.4, 4.63, 9.72], [8.2, 8.88, 9.39], [0.86, 0.76, 4.82], [0.42, 4.35, 0.98], [1.38, 3.87, 3.67], [1.38, 10.01, 7.81], [10.46, 7.62, 7.79], [6.01, 2.98, 2.21], [9.27, 0.81, 5.58], [2.62, 6.43, 4.95], [3.8, 0.88, 5.16], [0.81, 9.54, 2.92], [10.64, 5.82, 9.76], [0.13, 9.69, 10.84], [6.11, 10.13, 10.25], [8.83, 1.62, 3.12], [10.83, 7.17, 4.3], [0.7, 2.28, 7.19], [5.65, 4.84, 9.73], [8.89, 3.35, 1.21], [9.14, 7.45, 0.52], [10.42, 9.3, 5.83]], "Zr": [[0.82, 3.71, 5.76], [7.85, 0.14, 8.92], [10.49, 3.07, 2.52], [6.91, 8.44, 3.7], [10.7, 7.91, 9.81], [4.87, 1.07, 9.42], [2.87, 9.36, 8.94], [5.13, 3.76, 0.45], [5.66, 0.09, 6.46], [1.87, 8.9, 1.18], [0.88, 7.56, 5.96], [7.96, 9.19, 0.66], [7.56, 1.78, 1.34], [8.71, 8.38, 6.77], [6.96, 3.52, 8.63], [2.43, 10.6, 4.14], [4.99, 1.65, 3.52], [2.28, 2.9, 8.66], [6.13, 4.8, 3.32], [4.49, 3.02, 6.23], [4.82, 10.04, 1.3], [4.93, 6.96, 1.03], [9.31, 5.58, 4.59]]}}, "density": {"method": "The volume that VASP's r²SCAN+rVV10 gave after the learned potential's quench.", "known_error": "It was 4% from the measured density (root mean square) in 45 oxide glasses and dense films.", "g_per_cm3": 7.14}, "thermal_conductivity": {"method": "Calculated by the harmonic theory of Allen and Feldman, in r²SCAN+rVV10 without spin, by our plane-wave PAW DFT code. That relaxed the cell's atoms again at its volume, to 0.003 eV/Å, and found its force constants by perturbation theory, at 500 eV and Γ. They were interpolated to 4×4×4 wavevectors, with the long-ranged forces of the Born charges. A mode's diffusivity sums its couplings to the others by the heat flux, and we gave that sum's delta function a Gaussian's standard deviation of 1.2 meV, which is four spacings of the lower half of the modes. The modes have Bose–Einstein statistics, and the structure is frozen at every temperature. Anharmonicity, the long free paths of sound waves, any electrons' heat and a film's interfaces are left out.", "known_error": "It usually reads low, and it failed its check on films. For about 55 bulk oxide glasses at room temperature, it gave a median 0.8 of the measured value, and 0.65 to 1.1 for eight in ten. About a quarter of those were measured as diffusivities, which we multiplied by our own heat capacities. For 19 oxide and nitride films the median was 0.8 too, but that range was 0.5 to 1.6, and it predicted the changes between one laboratory's films no better than assuming none. In–Zn and In–Ga–Zn oxides read 0.45 to 0.75, and no oxide of Hf or Zr could be checked. Other temperatures are nearly unchecked, and the cold values can be much lower still, as Si₃N₄'s was at 100 K.", "at_300_k_w_per_m_k": 0.881, "along_x_y_and_z_at_300_k_w_per_m_k": [0.876, 0.857, 0.909], "by_temperature_w_per_m_k": {"100 K": 0.433, "150 K": 0.601, "200 K": 0.726, "250 K": 0.816, "300 K": 0.881, "400 K": 0.961, "500 K": 1.01, "600 K": 1.03}}, "dielectric_response": {"method": "Perturbation theory in r²SCAN+rVV10 by our DFT code, on a shifted 2×2×2 mesh, with the ions' part from the harmonic modes at Γ. One soft mode can dominate that part in a cell.", "known_error": "These weren't themselves checked against measurements. In 356 oxide cells both constants were a median 2% above those of a method in VASP, whose static constant erred by about 25% against measured oxides. That one was 1.6 to 1.8 times too high for five of nine films with much La or Zr, and only 0.4 to 0.6 of the four highest measured constants, those of Nb₂O₅, SrTa₂O₆, LaLuO₃ and a bismuth borate.", "electronic_dielectric_constant": 6.3, "static_dielectric_constant": 25.3, "mean_born_charges_e": {"Hf": 4.84, "N": -3.36, "O": -2.78, "Zr": 4.95}}, "notes_on_the_results": {"remarks": ["1 of the 6 melts showed Bragg peaks at first, and ended amorphous only when cooled again, faster."]}, "run_times": ["r²SCAN+rVV10 relaxation, perturbation theory with a field and Allen–Feldman sums in our DFT code (96 atoms): 629 s on 16 vCPUs (AMD EPYC)."]}